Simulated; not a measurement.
{"formula": "YScO3", "space_group": "Pnma", "property": "Bader charges", "method": {"name": "r²SCAN, with Bader's analysis of the density", "program": "our DFT code", "known_error": "In our tests on over 100 crystals, our DFT code's and VASP's mean charges of an element differed by 0.01 e in the median, and by about 0.3 e at most, in perchlorates, where our DFT code's match a calculation with all the electrons."}, "notes": ["A Bader charge is not an oxidation state: in a salt it's usually smaller, and in an alloy it also counts how the atoms share the space.", "Our own script averages the atoms' charges, and gives any maximum of the density on a bond between two like atoms of a non-metal or metalloid to those atoms.", "The remaining notes are on the crystal's structure and ground state.", "The gap in r²SCAN is typically 20 to 30% too narrow, by our tests."], "values": {"mean_charges_e": {"Y": 2.22, "Sc": 2.08, "O": -1.43}, "mean_basin_volumes_Å3": {"Y": 12.5, "Sc": 8.1, "O": 13.5}}, "structure": {"cell": {"a": 5.712, "b": 7.912, "c": 5.42}, "sites": [["Y", "4c", 0.0631, 0.25, 0.4801], ["Sc", "4a", 0, 0, 0], ["O", "4c", 0.4433, 0.25, 0.6294], ["O", "8d", 0.194, 0.5678, 0.6912]], "relaxed_in": "r²SCAN", "starting_structure": "a calculated one from the Materials Project"}, "ground_state": {"method": "r²SCAN", "program": "our DFT code", "energy_above_hull_meV_per_atom": 15, "magnetic_order": "none"}, "run_times": {"this_property": ["Our DFT code, r²SCAN single point with Bader charges (20 atoms, 150 k-points): 20 s on 4 vCPUs (AMD EPYC)."]}}